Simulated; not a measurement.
{"material": "Cu₃Au(111) on WC-ended W₂C(110) (ζ-Fe₂N structure)", "family": "metal films on conducting carbides and nitrides", "design": {"metal": "Cu3Au(111)", "substrate": "W2C(110):WC"}, "interface": "Cu₃Au(111) on WC-ended W₂C(110) (ζ-Fe₂N structure)", "metal_structure": "L1₂", "model": "A clean film on a clean face, at 0 K. It is strained to a common cell with at least six of its atoms to a layer, and never to a smaller one or a multiple of that, even where the two lattices match, so it usually meets the face at many different sites. The work of adhesion is the work to part them, or twice the metal's surface energy if that is less. The contact angle follows from it by the Young–Dupré equation.", "method": "r²SCAN+rVV10 with PAW at 450 eV, in the DFT code. The learned potential PET-MAD searched for the face's reconstruction and the film's placing, and DFT relaxed the lowest that it found, with the ceramic's lower half held and the film's outer layers rigid. There is no dipole correction. Each material's crystal and surface energy, and an insulator's band edges, were calculated once beforehand, and aren't among this design's timed runs.", "check_against_measurements": {"summary": "The work of adhesion was compared with published wetting, mostly read at second hand (Samsonov 1980, Xiao 1996, Nicholas 1998, Frage 2002, and others). Nearly all is of liquid drops, whose works were divided by 0.78, the median ratio of the liquids' measured tensions to the calculated surface energies. Only six pairs on these crystals were scored, too few for a verdict. Changes between Ag, Cu, Co and Ni on TiN were 0.89 J/m² off, against 1.68 for predicting none. The one change of substrate was 2.7 J/m² off, against a single doubtful angle for Co on ZrN, so the least change is supported only for a change of metal. On TiN and TiC, Ag, Cu, Co and Sn came out 0.5 to 1.2 J/m² too high. Pairs that reacted in the laboratory or were disputed were left out, though some are allowed here, such as Co on TiC. The angle was not scored, and the height is unchecked. Those six are all on the rock salt structure. Two that were found later, Cu on Mo₂C and Ag on Ti₂SnC, were missed by 0.1 and 0.2 J/m². The second was calculated to wet fully, so its value is just twice silver's surface energy. The other structures are unchecked, as are films of Sb, Bi and compounds.", "properties": {"work of adhesion": {"bar": "missed, with an error in a change of 1.30 J/m² where at most 0.45 was allowed, on 4 independent changes where 8 were needed", "least_change_taken_as_resolved": "1.5 J/m²"}}}, "warnings": ["This face's ending names its highest atoms, or an ionic crystal's highest cation, which needn't make up its whole outer plane.", "The film is perfectly ordered, and none of its elements is let gather at a face. Its contact angle is only formal."], "caution": "Some of these results are doubtful; see the notes after them.", "work_of_adhesion_J_per_m2": 3.26, "work_to_part_J_per_m2": 3.35, "work_to_part_before_sides_relax_J_per_m2": 4.9, "work_to_part_by_PET_MAD_J_per_m2": 2.74, "given_back_as_sides_relax_J_per_m2": {"film": 1.31, "ceramic": 0.24}, "contact_angle_degrees": 0, "metal_surface_energy_J_per_m2": 1.63, "ceramic_surface_energy_mean_of_both_faces_J_per_m2": 3.34, "first_layer_above_highest_ceramic_atom_angstrom": 1.49, "first_layer_to_nearest_ceramic_atom": {"Au–W": {"least_angstrom": 2.63, "mean_angstrom": 2.78, "film_atoms": 5, "film_atoms_near_the_least": 5, "near_means_within_angstrom": 0.35}, "Au–C": {"least_angstrom": 2.29, "mean_angstrom": 2.99, "film_atoms": 5, "film_atoms_near_the_least": 2, "near_means_within_angstrom": 0.35}, "Cu–W": {"least_angstrom": 2.48, "mean_angstrom": 2.67, "film_atoms": 15, "film_atoms_near_the_least": 14, "near_means_within_angstrom": 0.35}, "Cu–C": {"least_angstrom": 1.98, "mean_angstrom": 2.38, "film_atoms": 15, "film_atoms_near_the_least": 10, "near_means_within_angstrom": 0.35}}, "in_the_top_angstrom_of_a_cell_of_the_bare_face": "2 C and 2 W", "area_angstrom2": 119.7, "film_principal_strains": [0.0604, -0.0562], "angle_as_laid_between_film_shortest_in_plane_bond_and_face_shortest_repeat_degrees": 0.0, "k_mesh": [5, 1, 1], "crystals": ["W₂C is indexed in Pbcn, with a = 4.710 Å, b = 6.064 Å, c = 5.195 Å, as DFT relaxed it. It started from the Materials Project's entry mp-2034, which PET-MAD relaxed first.", "Cu₃Au is indexed in Pm-3m, with a = 3.716 Å, as DFT relaxed it. It started from the Crystallography Open Database's entry 9013496, which PET-MAD relaxed first."], "structure_relaxed_by_PET_MAD": {"cell_angstrom": [[0.0, 5.195, 0.0], [-23.036, 0.0, 0.0], [0.0, 0.0, 29.72]], "elements": ["W", "W", "W", "W", "W", "W", "C", "C", "C", "C", "C", "C", "C", "C", "C", "C", "C", "C", "W", "W", "W", "W", "W", "W", "W", "W", "W", "W", "W", "W", "W", "W", "W", "W", "W", "W", "W", "W", "W", "W", "W", "W", "C", "C", "C", "C", "C", "C", "C", "C", "C", "C", "C", "C", "W", "W", "W", "W", "W", "W", "W", "W", "W", "W", "W", "W", "W", "W", "W", "W", "W", "W", "W", "W", "W", "W", "W", "W", "C", "C", "C", "C", "C", "C", "C", "C", "C", "C", "C", "C", "W", "W", "W", "W", "W", "W", "W", "W", "W", "W", "W", "W", "W", "W", "W", "W", "W", "W", "Cu", "Cu", "Cu", "Cu", "Cu", "Cu", "Cu", "Cu", "Cu", "Cu", "Cu", "Cu", "Cu", "Cu", "Cu", "Au", "Au", "Au", "Au", "Au", "Cu", "Cu", "Cu", "Cu", "Cu", "Cu", "Cu", "Cu", "Cu", "Cu", "Cu", "Cu", "Cu", "Cu", "Cu", "Au", "Au", "Au", "Au", "Au", "Cu", "Cu", "Cu", "Cu", "Cu", "Cu", "Cu", "Cu", "Cu", "Cu", "Cu", "Cu", "Cu", "Cu", "Cu", "Au", "Au", "Au", "Au", "Au", "Cu", "Cu", "Cu", "Cu", "Cu", "Cu", "Cu", "Cu", "Cu", "Cu", "Cu", "Cu", "Cu", "Cu", "Cu", "Au", "Au", "Au", "Au", "Au"], "positions_angstrom": [[-4.642, 2.018, 5.8], [-12.321, 2.018, 5.8], [-19.999, 2.018, 5.8], [-0.802, 0.579, 5.801], [-8.481, 0.579, 5.801], [-16.16, 0.579, 5.801], [-6.541, 1.214, 5.5], [-14.22, 1.214, 5.5], [-21.899, 1.214, 5.5], [-2.702, 1.382, 5.501], [-10.38, 1.382, 5.501], [-18.059, 1.382, 5.501], [-4.028, 3.89, 6.342], [-11.707, 3.89, 6.342], [-19.386, 3.89, 6.342], [-0.188, 3.902, 6.342], [-7.867, 3.902, 6.342], [-15.546, 3.902, 6.342], [-5.946, 4.73, 6.638], [-13.625, 4.73, 6.638], [-21.304, 4.73, 6.638], [-2.106, 3.062, 6.638], [-9.785, 3.062, 6.638], [-17.464, 3.062, 6.638], [-3.294, 0.368, 7.41], [-10.972, 0.368, 7.41], [-18.651, 0.368, 7.41], [-7.132, 2.228, 7.411], [-14.811, 2.228, 7.411], [-22.49, 2.228, 7.411], [-4.407, 3.017, 8.35], [-12.086, 3.017, 8.35], [-19.765, 3.017, 8.35], [-0.568, 4.775, 8.35], [-8.247, 4.775, 8.35], [-15.926, 4.775, 8.35], [-5.637, 0.405, 9.237], [-13.316, 0.405, 9.237], [-20.995, 0.405, 9.237], [-1.797, 2.193, 9.237], [-9.476, 2.193, 9.237], [-17.155, 2.193, 9.237], [-3.704, 1.272, 9.292], [-11.383, 1.272, 9.292], [-19.062, 1.272, 9.292], [-7.544, 1.325, 9.292], [-15.223, 1.325, 9.292], [-22.902, 1.325, 9.292], [-1.036, 3.896, 10.202], [-8.715, 3.896, 10.202], [-16.394, 3.896, 10.202], [-4.876, 3.896, 10.202], [-12.554, 3.896, 10.202], [-20.233, 3.896, 10.202], [-2.965, 4.774, 10.249], [-10.644, 4.774, 10.249], [-18.322, 4.774, 10.249], [-6.804, 3.019, 10.249], [-14.483, 3.019, 10.249], [-22.162, 3.019, 10.249], [-0.282, 0.414, 11.182], [-7.978, 0.419, 11.189], [-15.658, 0.426, 11.18], [-4.144, 2.169, 11.169], [-11.802, 2.18, 11.17], [-19.497, 2.181, 11.192], [-1.545, 3.026, 12.07], [-9.217, 3.023, 12.08], [-16.906, 3.041, 12.078], [-5.382, 4.756, 12.067], [-13.058, 4.763, 12.059], [-20.736, 4.768, 12.083], [-2.7, 0.369, 12.993], [-10.364, 0.364, 12.997], [-18.065, 0.389, 13.012], [-6.551, 2.222, 13.009], [-14.206, 2.231, 12.997], [-21.889, 2.23, 13.019], [-0.769, 1.286, 12.986], [-8.456, 1.294, 13.035], [-16.136, 1.316, 13.008], [-4.63, 1.281, 13.004], [-12.283, 1.306, 12.978], [-19.977, 1.308, 13.039], [-4.346, 3.922, 15.756], [-12.035, 3.924, 15.763], [-19.651, 4.007, 15.831], [-0.519, 3.779, 15.806], [-8.206, 3.837, 15.785], [-15.823, 3.87, 15.795], [-22.998, 4.737, 13.911], [-7.63, 4.741, 13.923], [-15.317, 4.761, 13.874], [-3.816, 3.043, 13.832], [-11.443, 3.048, 13.859], [-19.148, 3.079, 13.919], [-5.174, 0.423, 14.809], [-12.803, 0.414, 14.749], [-20.533, 0.463, 14.85], [-1.309, 2.139, 14.771], [-9.001, 2.135, 14.856], [-16.657, 2.18, 14.811], [-6.196, 2.958, 15.58], [-13.885, 3.014, 15.538], [-21.544, 3.048, 15.603], [-2.389, 4.714, 15.54], [-10.061, 4.784, 15.618], [-17.667, 4.827, 15.573], [-28.384, 6.555, 17.742], [-23.737, 7.905, 17.528], [-41.996, 7.39, 16.423], [-37.954, 10.859, 16.34], [-33.089, 8.793, 17.99], [-30.463, 10.765, 16.485], [-26.592, 7.345, 16.264], [-44.614, 4.039, 18.054], [-39.375, 9.07, 17.771], [-34.395, 7.324, 16.361], [-27.863, 9.342, 17.675], [-22.999, 5.599, 16.448], [-42.248, 10.063, 17.665], [-37.477, 7.502, 17.877], [-32.728, 6.252, 17.8], [-30.622, 7.891, 17.896], [-25.47, 11.03, 17.926], [-44.136, 6.652, 17.805], [-39.982, 6.486, 17.766], [-35.375, 10.316, 17.691], [-29.492, 9.144, 19.827], [-25.011, 6.925, 20.084], [-43.426, 10.175, 19.944], [-38.878, 7.843, 19.946], [-34.176, 5.838, 19.888], [-32.05, 7.47, 19.981], [-27.322, 10.569, 19.843], [-22.814, 8.291, 19.9], [-41.232, 6.388, 19.957], [-36.734, 9.324, 19.724], [-29.67, 6.534, 19.943], [-25.066, 9.458, 19.918], [-43.474, 7.667, 20.03], [-38.916, 10.521, 19.909], [-34.417, 8.515, 19.984], [-31.834, 10.059, 19.872], [-27.286, 7.944, 19.817], [-22.835, 5.689, 19.79], [-41.149, 8.969, 19.783], [-36.511, 6.716, 19.96], [-31.13, 6.117, 22.074], [-26.523, 9.234, 22.074], [-44.952, 7.156, 22.074], [-40.345, 10.273, 22.074], [-35.738, 8.195, 22.074], [-28.827, 7.676, 22.074], [-24.219, 10.793, 22.074], [-42.648, 8.715, 22.074], [-38.041, 6.637, 22.074], [-33.434, 9.754, 22.074], [-31.13, 8.715, 22.074], [-26.523, 6.637, 22.074], [-44.952, 9.754, 22.074], [-40.345, 7.676, 22.074], [-35.738, 10.793, 22.074], [-28.827, 10.273, 22.074], [-24.219, 8.195, 22.074], [-42.648, 6.117, 22.074], [-38.041, 9.234, 22.074], [-33.434, 7.156, 22.074], [-28.059, 6.463, 24.22], [-23.451, 9.58, 24.22], [-41.88, 7.502, 24.22], [-37.273, 10.62, 24.22], [-32.666, 8.542, 24.22], [-30.362, 10.1, 24.22], [-25.755, 8.022, 24.22], [-44.184, 5.944, 24.22], [-39.577, 9.061, 24.22], [-34.97, 6.983, 24.22], [-28.059, 9.061, 24.22], [-23.451, 6.983, 24.22], [-41.88, 10.1, 24.22], [-37.273, 8.022, 24.22], [-32.666, 5.944, 24.22], [-30.362, 7.502, 24.22], [-25.755, 10.62, 24.22], [-44.184, 8.542, 24.22], [-39.577, 6.463, 24.22], [-34.97, 9.58, 24.22]]}, "structure_relaxed_by_DFT": {"cell_angstrom": [[0.0, 5.195, 0.0], [-23.036, 0.0, 0.0], [0.0, 0.0, 29.72]], "elements": ["W", "W", "W", "W", "W", "W", "C", "C", "C", "C", "C", "C", "C", "C", "C", "C", "C", "C", "W", "W", "W", "W", "W", "W", "W", "W", "W", "W", "W", "W", "W", "W", "W", "W", "W", "W", "W", "W", "W", "W", "W", "W", "C", "C", "C", "C", "C", "C", "C", "C", "C", "C", "C", "C", "W", "W", "W", "W", "W", "W", "W", "W", "W", "W", "W", "W", "W", "W", "W", "W", "W", "W", "W", "W", "W", "W", "W", "W", "C", "C", "C", "C", "C", "C", "C", "C", "C", "C", "C", "C", "W", "W", "W", "W", "W", "W", "W", "W", "W", "W", "W", "W", "W", "W", "W", "W", "W", "W", "Cu", "Cu", "Cu", "Cu", "Cu", "Cu", "Cu", "Cu", "Cu", "Cu", "Cu", "Cu", "Cu", "Cu", "Cu", "Au", "Au", "Au", "Au", "Au", "Cu", "Cu", "Cu", "Cu", "Cu", "Cu", "Cu", "Cu", "Cu", "Cu", "Cu", "Cu", "Cu", "Cu", "Cu", "Au", "Au", "Au", "Au", "Au", "Cu", "Cu", "Cu", "Cu", "Cu", "Cu", "Cu", "Cu", "Cu", "Cu", "Cu", "Cu", "Cu", "Cu", "Cu", "Au", "Au", "Au", "Au", "Au", "Cu", "Cu", "Cu", "Cu", "Cu", "Cu", "Cu", "Cu", "Cu", "Cu", "Cu", "Cu", "Cu", "Cu", "Cu", "Au", "Au", "Au", "Au", "Au"], "positions_angstrom": [[-4.642, 2.018, 5.8], [-12.321, 2.018, 5.8], [-19.999, 2.018, 5.8], [-0.802, 0.579, 5.801], [-8.481, 0.579, 5.801], [-16.16, 0.579, 5.801], [-6.541, 1.214, 5.5], [-14.22, 1.214, 5.5], [-21.899, 1.214, 5.5], [-2.702, 1.382, 5.501], [-10.38, 1.382, 5.501], [-18.059, 1.382, 5.501], [-4.028, 3.89, 6.342], [-11.707, 3.89, 6.342], [-19.386, 3.89, 6.342], [-0.188, 3.902, 6.342], [-7.867, 3.902, 6.342], [-15.546, 3.902, 6.342], [-5.946, 4.73, 6.638], [-13.625, 4.73, 6.638], [-21.304, 4.73, 6.638], [-2.106, 3.062, 6.638], [-9.785, 3.062, 6.638], [-17.464, 3.062, 6.638], [-3.294, 0.368, 7.41], [-10.972, 0.368, 7.41], [-18.651, 0.368, 7.41], [-7.132, 2.228, 7.411], [-14.811, 2.228, 7.411], [-22.49, 2.228, 7.411], [-4.407, 3.017, 8.35], [-12.086, 3.017, 8.35], [-19.765, 3.017, 8.35], [-0.568, 4.775, 8.35], [-8.247, 4.775, 8.35], [-15.926, 4.775, 8.35], [-5.637, 0.405, 9.237], [-13.316, 0.405, 9.237], [-20.995, 0.405, 9.237], [-1.797, 2.193, 9.237], [-9.476, 2.193, 9.237], [-17.155, 2.193, 9.237], [-3.704, 1.272, 9.292], [-11.383, 1.272, 9.292], [-19.062, 1.272, 9.292], [-7.544, 1.325, 9.292], [-15.223, 1.325, 9.292], [-22.902, 1.325, 9.292], [-1.036, 3.896, 10.202], [-8.715, 3.896, 10.202], [-16.394, 3.896, 10.202], [-4.876, 3.896, 10.202], [-12.554, 3.896, 10.202], [-20.233, 3.896, 10.202], [-2.965, 4.774, 10.249], [-10.644, 4.774, 10.249], [-18.322, 4.774, 10.249], [-6.804, 3.019, 10.249], [-14.483, 3.019, 10.249], [-22.162, 3.019, 10.249], [-0.288, 0.415, 11.156], [-7.981, 0.426, 11.165], [-15.66, 0.429, 11.157], [-4.147, 2.169, 11.148], [-11.802, 2.183, 11.148], [-19.499, 2.176, 11.167], [-1.554, 3.05, 12.087], [-9.229, 3.05, 12.092], [-16.924, 3.058, 12.084], [-5.409, 4.742, 12.076], [-13.073, 4.747, 12.073], [-20.758, 4.741, 12.098], [-2.705, 0.392, 12.988], [-10.371, 0.393, 12.991], [-18.061, 0.4, 12.993], [-6.553, 2.21, 12.988], [-14.213, 2.222, 12.976], [-21.893, 2.2, 12.998], [-0.788, 1.285, 12.971], [-8.472, 1.303, 13.018], [-16.152, 1.321, 12.993], [-4.648, 1.282, 12.984], [-12.303, 1.31, 12.962], [-19.989, 1.3, 13.014], [-4.316, 3.91, 15.747], [-12.012, 3.92, 15.769], [-19.637, 3.97, 15.824], [-0.501, 3.792, 15.828], [-8.168, 3.865, 15.786], [-15.806, 3.905, 15.791], [-23.015, 4.689, 13.837], [-7.648, 4.697, 13.852], [-15.333, 4.72, 13.817], [-3.834, 3.087, 13.774], [-11.474, 3.099, 13.802], [-19.165, 3.114, 13.848], [-5.125, 0.415, 14.804], [-12.757, 0.41, 14.75], [-20.483, 0.44, 14.838], [-1.262, 2.166, 14.769], [-8.961, 2.167, 14.846], [-16.602, 2.197, 14.81], [-6.164, 2.952, 15.537], [-13.867, 3.014, 15.505], [-21.528, 3.031, 15.563], [-2.366, 4.719, 15.505], [-10.04, 4.794, 15.585], [-17.663, 4.851, 15.529], [-28.384, 6.573, 17.67], [-23.724, 7.815, 17.512], [-41.972, 7.341, 16.327], [-37.926, 10.891, 16.288], [-33.136, 8.813, 17.931], [-30.43, 10.825, 16.399], [-26.558, 7.329, 16.196], [-44.598, 4.01, 17.986], [-39.399, 9.116, 17.739], [-34.355, 7.309, 16.288], [-27.93, 9.335, 17.64], [-22.95, 5.61, 16.349], [-42.204, 10.071, 17.627], [-37.486, 7.546, 17.819], [-32.699, 6.267, 17.719], [-30.64, 7.946, 17.82], [-25.55, 11.022, 17.885], [-44.113, 6.618, 17.732], [-39.96, 6.534, 17.705], [-35.415, 10.356, 17.654], [-29.499, 9.122, 19.775], [-24.987, 6.957, 19.981], [-43.435, 10.14, 19.879], [-38.878, 7.832, 19.883], [-34.162, 5.861, 19.807], [-32.042, 7.456, 19.895], [-27.333, 10.553, 19.798], [-22.79, 8.338, 19.841], [-41.256, 6.363, 19.852], [-36.749, 9.3, 19.646], [-29.682, 6.516, 19.844], [-25.058, 9.477, 19.845], [-43.475, 7.645, 19.944], [-38.923, 10.53, 19.84], [-34.428, 8.519, 19.906], [-31.838, 10.044, 19.79], [-27.281, 7.93, 19.737], [-22.818, 5.731, 19.715], [-41.149, 8.948, 19.728], [-36.513, 6.695, 19.875], [-31.126, 6.125, 21.978], [-26.519, 9.242, 21.978], [-44.948, 7.164, 21.978], [-40.341, 10.281, 21.978], [-35.734, 8.203, 21.978], [-28.823, 7.684, 21.978], [-24.216, 10.801, 21.978], [-42.645, 8.723, 21.978], [-38.037, 6.645, 21.978], [-33.43, 9.762, 21.978], [-31.126, 8.723, 21.978], [-26.519, 6.645, 21.978], [-44.948, 9.762, 21.978], [-40.341, 7.684, 21.978], [-35.734, 10.801, 21.978], [-28.823, 10.281, 21.978], [-24.216, 8.203, 21.978], [-42.645, 6.125, 21.978], [-38.037, 9.242, 21.978], [-33.43, 7.164, 21.978], [-28.055, 6.472, 24.123], [-23.448, 9.589, 24.123], [-41.877, 7.51, 24.123], [-37.27, 10.628, 24.123], [-32.662, 8.55, 24.123], [-30.358, 10.108, 24.123], [-25.751, 8.03, 24.123], [-44.18, 5.952, 24.123], [-39.573, 9.069, 24.123], [-34.966, 6.991, 24.123], [-28.055, 9.069, 24.123], [-23.448, 6.991, 24.123], [-41.877, 10.108, 24.123], [-37.27, 8.03, 24.123], [-32.662, 5.952, 24.123], [-30.358, 7.511, 24.123], [-25.751, 10.628, 24.123], [-44.18, 8.55, 24.123], [-39.573, 6.472, 24.123], [-34.966, 9.589, 24.123]]}, "work_of_adhesion_is_capped": "The calculated work to part is larger than the metal's own work of cohesion, so the work of adhesion is the latter. The work to part is the interface's, and a margin of under about 0.1 J/m² doesn't settle which would break first.", "notes_on_the_results": {"warnings": ["The first layer's atoms have moved sideways against one another by 0.9 Å in rms, so that layer has turned or rearranged under the rest of the film, and the results are for that structure. In PET-MAD this placing takes 2.74 J/m² to part, against a median of 2.61 for all 16.", "The first layer has been pulled out of shape. For 6 of its 15 Cu, the nearest atom of the film's other layers is 3.37 to 3.81 Å away, against 2.58 Å as it was laid. Parting the film just behind that layer wasn't calculated.", "In every placing that PET-MAD tried, some atom left its layer, so this interface is not abrupt."]}, "run_times": ["search of a film's placings with PET-MAD (188 atoms): 315 s on 16 vCPUs (AMD EPYC).", "r²SCAN+rVV10 relaxation of a slab, 6 runs (80 to 188 atoms): 113 to 2,153 s each on 16 vCPUs (AMD EPYC, Intel Xeon)."]}